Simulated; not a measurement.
{"formula": "ZnInGaO4", "crystal": "ordered InGaZnO4", "space_group": "R3m", "property": "how much a point defect lowers the lattice thermal conductivity", "of": {"defect": "As on Zn's site", "site": "3a (0, 0, -0.0004)", "charge": 3, "unpaired_electrons": 0, "guest's_distance_from_that_site_in_r²SCAN_Å": 0.14, "masses_amu": {"As": 74.9, "Zn": 65.4}, "1e20_per_cm3_as_percent_of_the_atoms": 0.12}, "series": ["Defects on Zn's site in ordered InGaZnO4, at a charge of +3, as scatterers of heat", "As on Zn's site in ordered InGaZnO4, at each charge, as a scatterer of heat", "As on Zn's site in different crystals, at a charge of +3, as a scatterer of heat"], "method": {"programs": "VASP 6.6.1 for the forces, phono3py 4.13 for three-phonon scattering and the Boltzmann equation, FourPhonon 1.3 for four-phonon scattering, and our own scripts for the sum over the three lowest branches, isotope scattering (by Tamura's formula), relaxations, force constants and T-matrix", "steps": ["The defect's spin and starting structure were taken from a separate search of ours in VASP, among several structures.", "It was relaxed in r²SCAN in supercells of 63 and 175 sites, and from r²SCAN's structure in HSE06 and in PBEsol in 63, each at that method's own lattice constants, in a uniform background charge. Its distances and stretching constants are given for the large supercell in r²SCAN, and for the small one in the other two.", "In each of those, force constants were calculated for the guest and its first neighbours, and for any far-moved or spin-bearing atoms and their neighbours, by moves of ±0.02 Å, with symmetry used for equivalent atoms. HSE06 and PBEsol take the change from the small supercell to the large one from r²SCAN. Further out, to about 9 Å, the change in the force constants comes from the defect's strain and the pure crystal's third-order constants.", "Each phonon's rate of scattering is the T-matrix's, which holds to all orders for one defect in an endless crystal (after Mingo and others, 2010). It's averaged over the defect's orientations, multiplied by the concentration, and added to the phonon's other rates. A rate that is given for a frequency is a weighted mean over the phonons within about 12% of it, each scaled to it as the fourth power (or within about 20% and as the square, for the pure crystal's). So near a sharp resonance it can be far from the rate at that very frequency. Mass and bonds interfere, so their separate parts don't add up to the whole. A resonance here is a frequency at which one scattering channel's phase shift rises through an odd multiple of π/2, where that channel scatters as strongly as it can. It may be sharp or very broad, and is counted only if the shift goes on by at least 0.1π before it falls back. The shifts are found with the crystal's spectrum smoothed over about 0.2% of its highest frequency, so a resonance that needs a sharper feature of that spectrum, such as a flat band's edge, isn't counted. In 200 tests on coarser grids of frequencies and wavevectors, 96% gave the same result within 3%. In the others the lowest resonance moved by up to 60%, or was found on only one grid.", "The pure crystal was relaxed in each method, at 0 K and with no thermal expansion. HSE06's was relaxed in r²SCAN with the hybrid's change in the forces and stress added, as found in a supercell of 63 atoms.", "Its harmonic force constants come from moving each atom by ±0.02 Å, in r²SCAN in a supercell of 224 atoms. HSE06's and PBEsol's are those, plus the method's own difference from r²SCAN in 63 atoms. Each supercell has one k-point, away from Γ, and a cutoff of 420 eV. The dipoles' long-range part has VASP's Born charges in PBEsol, and the electronic permittivity in r²SCAN from our DFT code. It's multiplied by 1.07 in HSE06 and 0.89 in PBEsol, as fitted to their distant force constants.", "Its third- and fourth-order constants were fitted to the forces in small, randomly shaken supercells, in r²SCAN and in PBEsol. HSE06 has no fit of its own. It takes r²SCAN's, with the third order multiplied by 0.97, the ratio of the two methods' cubic forces in one shaken supercell.", "The conductivity is the lattice's alone, with three-phonon, four-phonon and natural isotope scattering, and is a mean over directions unless one is named. Relaxation times were summed over a mesh of 4,761 wavevectors, except in the three lowest branches, which our own script summed over 6,000 distinct ones that crowd towards Γ. There the three- and four-phonon rates are interpolated, with the three-phonon ones near Γ calculated on meshes two and four times as fine. For longer waves than were calculated, both are taken to fall as the square of the frequency. What the full solution of the Boltzmann equation adds to the relaxation times' result was taken from a mesh of 729 wavevectors, and the tunnelling between branches was added."], "known_error": "This method missed our pass mark against measurements at 300 K. For 11 impurities that give few free carriers, r²SCAN's added thermal resistivity is typically off by a factor of 1.6, either way, where the mark was 1.5. The worst three are off by 2.5 to 3, and the conductivity itself typically by 22%. Of 21 pairs of their samples that differ clearly, 15 are in the right order. A twelfth impurity gave no result. No oxide is in that check. It's much worse for dopants that give free carriers. For five in Si, 3C-SiC and GaN, the measured added resistivity is typically four times r²SCAN's, and can be far more, probably because the carriers' own scattering is left out. So these values aren't those of a crystal with that many free carriers. The change in the force constants is cut off beyond the nearest atoms, in every method alike. Against r²SCAN's own forces for a frozen sound wave, on ten dopants, that put the bonds' part of the scattering off by about 10% in the middle of the acoustic band, and by a typical factor of 1.5 (2.7 at worst) at the lowest frequencies tested, either way. Against published calculations of 12 defects, r²SCAN's added resistivity is within 40% for nine. For three shallow dopants it's about two to four times smaller than theirs, which we haven't explained."}, "results": {"r²SCAN": {"mean_conductivity_at_300_K_without_free_carriers_W_per_m_K": {"pure": 24.6, "1e17 per cm³": 24.6, "1e18 per cm³": 24.4, "1e19 per cm³": 23.0, "1e20 per cm³": 17.1, "1e21 per cm³": 9.09}, "defects_per_cm3_that_lower_it_by": {"a tenth": 1.6e+19, "half": 3.6e+20}, "with_1e20_defects_per_cm3": {"fall_at_300_K_percent": 31, "added_thermal_resistivity_at_300_K_m_K_per_kW": 18, "conductivity_at_300_K_with_part_of_the_scattering_W_per_m_K": {"the change of mass alone": 24.5, "the change of the bonds alone": 17.1}, "other_conductivities_W_per_m_K": {"across c, at 300 K": {"pure": 27.8, "with_defects": 19.1}, "along c, at 300 K": {"pure": 18.2, "with_defects": 12.9}, "at 200 K": {"pure": 43.5, "with_defects": 26.1}, "at 400 K": {"pure": 17.2, "with_defects": 12.9}, "at 600 K": {"pure": 10.6, "with_defects": 8.67}, "with boundaries that limit free paths to 20 nm, at 300 K": {"pure": 5.76, "with_defects": 4.38}, "with boundaries that limit free paths to 100 nm, at 300 K": {"pure": 10.4, "with_defects": 6.84}, "with boundaries that limit free paths to 1000 nm, at 300 K": {"pure": 17.0, "with_defects": 10.6}}, "below_which_half_of_the_heat_is_carried_by_relaxation_times_at_300_K": {"frequency_THz": {"pure": 1.7}, "free_path_nm": {"pure": 180}}, "mean_scattering_rates_of_phonons_at_300_K_per_ns": {"0.5 THz": {"by_the_defects": 0.11, "by_their_mass_alone": 0.00011, "by_their_bonds_alone": 0.11, "in_the_pure_crystal": 1.8}, "1 THz": {"by_the_defects": 2.7, "by_their_mass_alone": 0.0021, "by_their_bonds_alone": 2.7, "in_the_pure_crystal": 8.0}, "1.5 THz": {"by_the_defects": 27, "by_their_mass_alone": 0.013, "by_their_bonds_alone": 26, "in_the_pure_crystal": 21}, "2 THz": {"by_the_defects": 140, "by_their_mass_alone": 0.057, "by_their_bonds_alone": 130, "in_the_pure_crystal": 37}, "3 THz": {"by_the_defects": 89, "by_their_mass_alone": 0.8, "by_their_bonds_alone": 89, "in_the_pure_crystal": 130}, "4 THz": {"by_the_defects": 120, "by_their_mass_alone": 3.3, "by_their_bonds_alone": 120, "in_the_pure_crystal": 170}}}, "lowest_resonance": {"frequency_THz": 2.2}, "the_guest's_neighbours": [{"to": "3 O", "distance_Å": 1.72, "stretching_constant_eV_per_Å2": 23.9}, {"to": "1 O", "distance_Å": 1.73, "stretching_constant_eV_per_Å2": 21.0}, {"to": "1 O", "distance_Å": 2.6, "stretching_constant_eV_per_Å2": -2.5}], "Zn's_neighbours_in_the_pure_crystal": [{"to": "1 O", "distance_Å": 1.97, "stretching_constant_eV_per_Å2": 5.5}, {"to": "3 O", "distance_Å": 2.0, "stretching_constant_eV_per_Å2": 4.9}, {"to": "1 O", "distance_Å": 2.52, "stretching_constant_eV_per_Å2": -0.7}], "principal_stiffnesses_against_moving_that_atom_alone_eV_per_Å2": {"As": [37.9, 48.0, 48.0], "Zn in the pure crystal": [10.4, 10.4, 11.0]}}, "HSE06": {"mean_conductivity_at_300_K_without_free_carriers_W_per_m_K": {"pure": 25.5, "1e17 per cm³": 25.5, "1e18 per cm³": 25.3, "1e19 per cm³": 23.8, "1e20 per cm³": 17.7, "1e21 per cm³": 9.46}, "defects_per_cm3_that_lower_it_by": {"a tenth": 1.7e+19, "half": 3.7e+20}, "with_1e20_defects_per_cm3": {"fall_at_300_K_percent": 31, "added_thermal_resistivity_at_300_K_m_K_per_kW": 17, "conductivity_at_300_K_with_part_of_the_scattering_W_per_m_K": {"the change of mass alone": 25.4, "the change of the bonds alone": 17.7}, "other_conductivities_W_per_m_K": {"across c, at 300 K": {"pure": 28.7, "with_defects": 19.8}, "along c, at 300 K": {"pure": 19.1, "with_defects": 13.5}, "at 200 K": {"pure": 44.8, "with_defects": 26.9}, "at 400 K": {"pure": 17.8, "with_defects": 13.3}, "at 600 K": {"pure": 11.0, "with_defects": 9.0}, "with boundaries that limit free paths to 20 nm, at 300 K": {"pure": 5.88, "with_defects": 4.48}, "with boundaries that limit free paths to 100 nm, at 300 K": {"pure": 10.7, "with_defects": 7.02}, "with boundaries that limit free paths to 1000 nm, at 300 K": {"pure": 17.4, "with_defects": 10.9}}, "below_which_half_of_the_heat_is_carried_by_relaxation_times_at_300_K": {"frequency_THz": {"pure": 1.7}, "free_path_nm": {"pure": 180}}, "mean_scattering_rates_of_phonons_at_300_K_per_ns": {"0.5 THz": {"by_the_defects": 0.1, "by_their_mass_alone": 0.00011, "by_their_bonds_alone": 0.1, "in_the_pure_crystal": 1.7}, "1 THz": {"by_the_defects": 2.4, "by_their_mass_alone": 0.0019, "by_their_bonds_alone": 2.4, "in_the_pure_crystal": 8.2}, "1.5 THz": {"by_the_defects": 23, "by_their_mass_alone": 0.012, "by_their_bonds_alone": 23, "in_the_pure_crystal": 20}, "2 THz": {"by_the_defects": 120, "by_their_mass_alone": 0.047, "by_their_bonds_alone": 120, "in_the_pure_crystal": 35}, "3 THz": {"by_the_defects": 90, "by_their_mass_alone": 0.6, "by_their_bonds_alone": 90, "in_the_pure_crystal": 120}, "4 THz": {"by_the_defects": 120, "by_their_mass_alone": 3.3, "by_their_bonds_alone": 120, "in_the_pure_crystal": 170}}}, "lowest_resonance": {"frequency_THz": 2.3}, "the_guest's_neighbours": [{"to": "3 O", "distance_Å": 1.71, "stretching_constant_eV_per_Å2": 24.9}, {"to": "1 O", "distance_Å": 1.73, "stretching_constant_eV_per_Å2": 20.9}, {"to": "1 O"}], "Zn's_neighbours_in_the_pure_crystal": [{"to": "1 O", "distance_Å": 1.98, "stretching_constant_eV_per_Å2": 5.2}, {"to": "3 O", "distance_Å": 2.0, "stretching_constant_eV_per_Å2": 4.9}, {"to": "1 O", "distance_Å": 2.54, "stretching_constant_eV_per_Å2": -0.8}], "principal_stiffnesses_against_moving_that_atom_alone_eV_per_Å2": {"As": [40.3, 50.8, 51.0], "Zn in the pure crystal": [10.7, 10.7, 10.9]}}, "PBEsol": {"mean_conductivity_at_300_K_without_free_carriers_W_per_m_K": {"pure": 23.3, "1e17 per cm³": 23.3, "1e18 per cm³": 23.2, "1e19 per cm³": 22.1, "1e20 per cm³": 16.9, "1e21 per cm³": 9.23}, "defects_per_cm3_that_lower_it_by": {"a tenth": 2.1e+19, "half": 4.5e+20}, "with_1e20_defects_per_cm3": {"fall_at_300_K_percent": 28, "added_thermal_resistivity_at_300_K_m_K_per_kW": 16, "conductivity_at_300_K_with_part_of_the_scattering_W_per_m_K": {"the change of mass alone": 23.2, "the change of the bonds alone": 16.9}, "other_conductivities_W_per_m_K": {"across c, at 300 K": {"pure": 26.2, "with_defects": 18.7}, "along c, at 300 K": {"pure": 17.5, "with_defects": 13.2}, "at 200 K": {"pure": 41.0, "with_defects": 26.1}, "at 400 K": {"pure": 16.3, "with_defects": 12.7}, "at 600 K": {"pure": 10.2, "with_defects": 8.58}, "with boundaries that limit free paths to 20 nm, at 300 K": {"pure": 5.48, "with_defects": 4.21}, "with boundaries that limit free paths to 100 nm, at 300 K": {"pure": 9.81, "with_defects": 6.68}, "with boundaries that limit free paths to 1000 nm, at 300 K": {"pure": 16.0, "with_defects": 10.6}}, "below_which_half_of_the_heat_is_carried_by_relaxation_times_at_300_K": {"frequency_THz": {"pure": 1.6}, "free_path_nm": {"pure": 190}}, "mean_scattering_rates_of_phonons_at_300_K_per_ns": {"0.5 THz": {"by_the_defects": 0.082, "by_their_mass_alone": 0.00013, "by_their_bonds_alone": 0.082, "in_the_pure_crystal": 1.9}, "1 THz": {"by_the_defects": 1.8, "by_their_mass_alone": 0.0023, "by_their_bonds_alone": 1.8, "in_the_pure_crystal": 8.4}, "1.5 THz": {"by_the_defects": 16, "by_their_mass_alone": 0.014, "by_their_bonds_alone": 16, "in_the_pure_crystal": 22}, "2 THz": {"by_the_defects": 91, "by_their_mass_alone": 0.069, "by_their_bonds_alone": 89, "in_the_pure_crystal": 40}, "3 THz": {"by_the_defects": 86, "by_their_mass_alone": 1.1, "by_their_bonds_alone": 86, "in_the_pure_crystal": 120}, "4 THz": {"by_the_defects": 110, "by_their_mass_alone": 3.9, "by_their_bonds_alone": 110, "in_the_pure_crystal": 190}}}, "lowest_resonance": {"frequency_THz": 2.3}, "the_guest's_neighbours": [{"to": "3 O", "distance_Å": 1.74, "stretching_constant_eV_per_Å2": 20.5}, {"to": "1 O", "distance_Å": 1.76, "stretching_constant_eV_per_Å2": 16.8}, {"to": "1 O"}], "Zn's_neighbours_in_the_pure_crystal": [{"to": "1 O", "distance_Å": 1.97, "stretching_constant_eV_per_Å2": 5.4}, {"to": "3 O", "distance_Å": 2.0, "stretching_constant_eV_per_Å2": 4.7}, {"to": "1 O", "distance_Å": 2.52, "stretching_constant_eV_per_Å2": -0.7}], "principal_stiffnesses_against_moving_that_atom_alone_eV_per_Å2": {"As": [32.5, 43.3, 43.3], "Zn in the pure crystal": [10.0, 10.0, 10.5]}}}, "structure": {"host": {"cell_in_Å": {"r²SCAN": {"a": 3.317, "c": 25.809}, "HSE06": {"a": 3.313, "c": 25.837}, "PBEsol": {"a": 3.317, "c": 25.791}}, "sites_in_r²SCAN": [["Zn", "3a", 0.0, 0.0, -0.0004], ["In", "3a", 0.0, 0.0, 0.2153], ["Ga", "3a", 0.0, 0.0, 0.4313], ["O", "3a", 0.0, 0.0, 0.0973], ["O", "3a", 0.0, 0.0, 0.3548], ["O", "3a", 0.0, 0.0, 0.507], ["O", "3a", 0.0, 0.0, 0.9232]], "starting_structure": "a calculated one from the Materials Project"}, "the_guest's_place_in_r²SCAN_as_fractions_of_the_cell": [0.001, 0.0, 0.995], "nearby_atoms_in_r²SCAN_in_Å_from_the_guest_with_x_along_a_and_y_in_the_plane_of_a_and_b": [["As", 0.0, 0.0, 0.0], ["O", -1.43, -0.83, 0.46], ["O", 0.0, 1.65, 0.46], ["O", 1.43, -0.83, 0.46], ["O", 0.0, 0.0, -1.73], ["O", 0.0, 0.0, 2.6], ["Zn", 1.66, -2.97, 0.07], ["Zn", 1.74, 2.92, 0.07], ["Zn", -1.74, 2.92, 0.07], ["Zn", 3.4, 0.05, 0.07], ["Zn", -3.4, 0.05, 0.07], ["Zn", -1.66, -2.97, 0.07], ["Ga", -1.64, -0.94, 2.89], ["Ga", 0.0, 1.89, 2.89], ["Ga", 1.64, -0.94, 2.89]]}, "notes": {"on all the methods": ["These values are for this defect alone, spread at random, with no clusters or precipitates. The higher concentrations may be far more than the crystal can dissolve.", "A charged defect comes with free carriers or with other defects that balance its charge, and their own scattering is left out, as is any heat that carriers conduct. For a shallow dopant, the free carriers can scatter more than the dopant does.", "The charge's pull on the ions is included only within the supercell. In 16 tests in r²SCAN, carrying it on to 11 Å by Coulomb's law typically raised the added resistivity by about 10% (from −4 to +21%), so it's probably a little low here, unless other charges screen that pull. The rates at the lowest frequencies typically rose by half, and at most nearly threefold, while some others fell. In 56 more tests it moved the lowest resonance by over 10% in about a tenth, and at most by a factor of two.", "In r²SCAN the defect has less symmetry in the small supercell than in the large one. So where HSE06 and PBEsol split neighbours or stiffnesses that are alike in r²SCAN, that's probably their small supercell's doing.", "Spin–orbit coupling is left out.", "In r²SCAN, the added resistivity at 1e20 per cm³ changes by 0.22% without the finest mesh of wavevectors, by relaxation times.", "The real material's atoms are disordered, which scatters phonons strongly. This ordered model conducts much better, so a defect lowers its conductivity by a larger share.", "The pure crystal's own force constants and scattering rates were calculated once beforehand, in 1,491 core-hours, which the runs below leave out.", "VASP prints its BRMIX warning once in a charged cell's first, rough run, since that starts from neutral atoms' density. That one is harmless."]}, "run_times": ["r²SCAN relaxation in VASP, 2 runs (63 atoms): 327 to 1,531 s each on 16 vCPUs (AMD EPYC).", "r²SCAN force constants in VASP, 2 runs (63 atoms): 2,086 to 3,092 s each on 16 vCPUs (AMD EPYC, Intel Xeon).", "the change in the force constants, and the supercell's stability, 4 runs: 1 to 3 s each on 4 vCPUs (AMD EPYC, Intel Xeon).", "r²SCAN relaxation in VASP, 2 runs (175 atoms): 684 to 2,058 s each on 32 vCPUs (AMD EPYC, Intel Xeon).", "r²SCAN force constants in VASP, 6 runs (175 atoms): 1,827 to 4,287 s each on 32 vCPUs (AMD EPYC, Intel Xeon).", "the T-matrix, and the Boltzmann equation in phono3py, 3 runs: 199 to 295 s each on 16 vCPUs (AMD EPYC, Intel Xeon).", "the scattering's phase shifts, for any resonances, 3 runs: 76 to 84 s each on 16 vCPUs (AMD EPYC).", "HSE06 relaxation in VASP (63 atoms): 1,628 s on 16 vCPUs (AMD EPYC).", "HSE06 force constants in VASP, 5 runs (63 atoms): 1,890 to 2,426 s each on 16 vCPUs (AMD EPYC, Intel Xeon).", "PBEsol relaxation in VASP (63 atoms): 269 s on 16 vCPUs (AMD EPYC).", "PBEsol force constants in VASP (63 atoms): 1,684 s on 16 vCPUs (AMD EPYC)."]}